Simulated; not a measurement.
{"formula": "ZnSc2S4", "space_group": "Fd-3m", "property": "relaxed structure and ground state", "method": {"name": "r²SCANh", "program": "dft", "in_general": "The crystal is relaxed with density functional theory in a plane-wave PAW code, using r²SCANh, a hybrid of r²SCAN with a tenth of exact exchange, with spin. DFT starts from a learned potential's guess (PET-MAD or PET-OMat) where that lies near the starting structure, and from the starting structure too where the guess goes far. A few collinear magnetic orders are tried wherever a moment survives, and the relaxation keeps the starting symmetry unless such an order lowers it. All this is at 0 K, for perfectly ordered crystals, without zero-point energy, spin–orbit coupling, a Hubbard U or long-range dispersion forces. Here r²SCAN relaxes each crystal first and searches its magnetic orders. r²SCANh then relaxes it again on a coarser k-mesh, and its energy is corrected to the usual mesh by the change that r²SCAN shows between the two. That leaves an error of about 2 meV per atom in an insulator, and up to 20 in a metal. Where both functionals give a crystal no moments and a gap of over 0.15 eV, and r²SCAN shows that the coarser mesh displaces its structure, that is corrected in the same way."}, "values": {"volume_Å3_per_atom": 20.61, "density_g_per_cm3": 3.26, "formation_energy_eV_per_atom": -1.898, "band_gap_eV": 1.56, "least_direct_gap_eV": 1.56, "magnetic_order": "none"}, "structure": {"origin_choice": 2, "cell": {"a": 10.489}, "sites": [["Zn", "8a", 0.125, 0.125, 0.125], ["Sc", "16d", 0.5, 0.5, 0.5], ["S", "32e", 0.2547, 0.2547, 0.2547]], "relaxed_in": "r²SCANh", "starting_structure": "a calculated one from the Materials Project", "before_relaxation": {"space_group": "Fd-3m", "origin_choice": 2, "cell": {"a": 10.5}, "sites": [["Zn", "8a", 0.125, 0.125, 0.125], ["Sc", "16d", 0.5, 0.5, 0.5], ["S", "32e", 0.2544, 0.2544, 0.2544]]}}, "notes_on_the_results": {"notes": ["Relaxed ZnSc₂S₄: space group Fd-3m, 14 atoms in the primitive cell, 20.61 Å³ per atom, 3.26 g/cm³", "Neighbours: Zn has 4 S at 2.36 Å [ZnS₄ tetrahedron]. Sc has 6 S at 2.57 Å [ScS₆ octahedron]. S has 1 Zn at 2.36 Å and 3 Sc at 2.57 Å. The shortest Sc–Sc distance is 3.71 Å.", "Formation energy: −1.898 eV per atom, from hcp Zn (space group P6_3/mmc), hcp Sc (space group P6_3/mmc, ferromagnetic in the lowest state that our search found in r²SCANh, unlike the real metal; the moments lower it by about 75 meV per atom) and orthorhombic S₈ (space group Fddd).", "Magnetism: no moments.", "r²SCAN had relaxed the crystal to 20.62 Å³ per atom.", "Band gap (r²SCANh): 1.56 eV, direct, at Γ. On this structure r²SCAN's gap is 0.94 eV, and direct."]}, "run_times": {"this_calculation": ["r²SCAN single point, 5 runs (14 atoms): from 4 s (3×3×3 k-mesh) to 8 s (3×3×3 k-mesh, spin-polarised) on 4 vCPUs (AMD EPYC), summing to 31 s.", "r²SCAN relaxation (14 atoms, 4×4×4 k-mesh, 3 steps): 9 s on 4 vCPUs (AMD EPYC).", "r²SCANh relaxation (14 atoms, 3×3×3 k-mesh, 3 steps): 25 s on 16 vCPUs (AMD EPYC).", "r²SCAN single point with band energies, 2 runs (14 atoms, 5×5×5 k-mesh): 5 s (bands at 2 k-points) and 8 s (bands at 32 k-points) on 4 vCPUs (AMD EPYC).", "r²SCANh single point (14 atoms, 4×4×4 k-mesh): 20 s on 16 vCPUs (Intel Xeon).", "Together these used 16 vCPU-minutes."]}}